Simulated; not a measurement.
{"formula": "Ca3ZnGa", "space_group": "Cmcm", "property": "electric field gradients and quadrupole couplings", "method": {"name": "r²SCAN", "program": "dft", "known_error": "In our tests on 74 crystals, 83 quadrupole couplings of various elements lay typically 10% from the measured ones, and within 25% four times in five, though small ones can be far off."}, "notes": ["The gradients are for atoms at rest. Vzz is the tensor's principal value of largest size. A coupling is the size of eQVzz/h, for the isotope's tabulated quadrupole moment Q (Stone, IAEA, INDC(NDS)-0833, 2021). A site's number counts its element's sites in the structure's order."], "caution": "Some of these results are doubtful; see the notes after them.", "values": {"sites": {"Ca1": {"Vzz_1e21_V_per_m2": -0.63, "asymmetry": 0.11, "isotope": "43Ca", "quadrupole_coupling_size_MHz": 0.618, "highest_NQR_line_MHz": 0.132}, "Ca2": {"Vzz_1e21_V_per_m2": 0.34, "asymmetry": 0.07, "isotope": "43Ca", "quadrupole_coupling_size_MHz": 0.332, "highest_NQR_line_MHz": 0.071}, "Ca3": {"Vzz_1e21_V_per_m2": 0.5, "asymmetry": 0.61, "isotope": "43Ca", "quadrupole_coupling_size_MHz": 0.494, "highest_NQR_line_MHz": 0.102}, "Zn": {"Vzz_1e21_V_per_m2": -0.58, "asymmetry": 0.05, "isotope": "67Zn", "quadrupole_coupling_size_MHz": 1.71, "highest_NQR_line_MHz": 0.513}, "Ga": {"Vzz_1e21_V_per_m2": 0.7, "asymmetry": 0.27, "Vzz_axis": "along b", "isotope": "69Ga", "quadrupole_coupling_size_MHz": 2.9, "highest_NQR_line_MHz": 1.47}}}, "structure": {"cell": {"a": 5.211, "b": 20.459, "c": 5.216}, "sites": [["Ca", "4c", 0, 0.0759, 0.25], ["Ca", "4c", 0, 0.2497, 0.25], ["Ca", "4c", 0, 0.4236, 0.25], ["Zn", "4c", 0, 0.6608, 0.25], ["Ga", "4c", 0, 0.8395, 0.25]], "relaxed_in": "r²SCAN", "starting_structure": "a calculated one from the Alexandria database"}, "ground_state": {"method": "r²SCAN", "program": "dft", "energy_above_hull_meV_per_atom": 31, "magnetic_order": "none"}, "notes_on_the_results": {"notes": ["By Löwdin's projections, Ga's p orbital along the axis of Vzz holds 0.98 electrons, and the two across it 0.97 each on average. These counts move charge from anions to cations, so they compare only between sites with like neighbours, and to about 0.03 electron. In our tests an imbalance of under 0.2 electron followed the gradient poorly.", "At Ca1, Ca2, Ca3 and Zn, a coarser mesh of k-points may change the gradient by up to a quarter, or by 0.04 × 10²¹ V/m² where it is small."]}, "run_times": {"this_property": ["r²SCAN single point with electric field gradients, 2 runs (10 atoms): 17 s (672 k-points) and 26 s (1,440 k-points) on 16 vCPUs (AMD EPYC).", "r²SCAN single point (10 atoms, 320 k-points): 34 s on 4 vCPUs (AMD EPYC).", "Together these used 14 vCPU-minutes."]}}